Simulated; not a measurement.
{"formula": "Hf2PTe", "space_group": "P6_3/mmc", "property": "optical response and colour of a metal", "method": {"name": "r²SCAN", "program": "dft", "known_error": "In our tests on 21 metals, its reflectance near 633 nm missed the measured one by 4 percentage points in the median, but by 19 to 28 in copper, TiN and AuAl₂, and in an earlier test by 38 in VN."}, "notes": ["The spectrum is that of independent particles, without local fields or spin–orbit coupling. The free electrons' damping isn't calculated, but taken as 0.1 eV. The transitions between bands are smeared by 0.1 eV, and their lifetimes, which would smooth peaks and dips, are left out.", "A reflectance is a flat surface's at normal incidence, and the colour is that of its mirror reflection in daylight. They and ε are means over polarisations. The film is free-standing and has that mean ε, and the sunlight is AM1.5G. The sphere is far smaller than the wavelength, and a value for a range is a mean over photon energy. The dip is the lowest clear local minimum from 390 to 750 nm, and its place is only rough.", "The lowest plasmon is taken as the first energy at which ε₁ rises through zero with an ε₂ under 2, or under 5 if that zero is sharp. The strongest peak of energy loss can lie far higher. Over 8 eV ε₁ often grazes zero, so the plasmon can be many eV wide, and another zero could have counted. Its energy hasn't been tested against measurement."], "values": {"unscreened_plasma_energy_of_free_electrons_eV": 4.2, "least_unscreened_plasma_energy_over_polarisations_eV": 3.03, "polarisation_of_plasmon_and_onset": "across c", "lowest_plasmon_eV": 19.22, "interband_onset_eV": null, "reflectance_percent": {"450 nm": 35, "550 nm": 38, "633 nm": 47, "650 nm": 49}, "permittivity_at_633_nm": {"ε1": -0.59, "ε2": 11}, "dip_in_reflectance": {"wavelength_nm": 420, "reflectance_percent": 34}, "interband_ε2": {"0.5 eV": 10, "0.75 eV": 24, "1 eV": 29, "1.25 eV": 31, "1.5 eV": 20, "2 eV": 10, "3 eV": 9.6, "5 eV": 13}, "plasmonic_quality_−ε1/ε2_at_633_nm": 0.05, "colour_CIELAB": {"L*": 69, "a*": 6, "b*": 6, "C*": 8}, "sunlight_absorbed_by_an_opaque_piece_percent": 49, "daylight_through_a_10_nm_film_percent": 43, "width_of_hyperbolic_range_eV": 0.0, "absorption_of_a_small_sphere_in_water_um2_per_um3": {"400 to 700 nm": 18, "700 to 1350 nm": 6.0}, "mean_interband_ε2_from_800_to_2500_nm": 25}, "structure": {"cell": {"a": 3.871, "c": 12.869}, "sites": [["Hf", "4f", "1/3", "2/3", 0.5946], ["P", "2a", 0, 0, 0], ["Te", "2c", "1/3", "2/3", 0.25]], "relaxed_in": "r²SCAN", "starting_structure": "a guess, made by putting other elements into another crystal's structure, and relaxing or resizing it with learned potentials"}, "ground_state": {"method": "r²SCAN", "program": "dft", "energy_above_hull_meV_per_atom": 18, "magnetic_order": "none"}, "notes_on_the_results": {"notes": ["The free electrons' plasma energy is 4.20 eV (4.7 across c and 3.0 along c). The plasmon is given for light polarised across c, where the crystal conducts best. That polarisation's ε₁ first rises through zero at 0.85 eV, but with an ε₂ of 33 that is too damped to count as a plasmon. The lowest zero that is sharp, or has little loss, is the plasmon at 19.22 eV.", "Up to 8 eV, the mean ε₂ of the transitions between bands has local peaks of 33 at 1.2 eV and 13 at 5.0 eV. For light polarised across c, the ε₂ of the transitions between bands is already over 1 at 0.3 eV, the lowest energy that is looked at, so no onset is given. A clear window, in which it stays under 1 just above the plasmon, is looked for only where the plasmon lies under 5 eV.", "At 633 nm, by axis, ε is −3.2 + 10i across c and 4.7 + 12i along c. Depending on the polarisation, it reflects 50% across c and 41% along c, a contrast of 10 points by the unrounded values.", "Between 0.5 and 5 eV, a small sphere of it in water absorbs with its most prominent peak at 2.20 eV, where its cross-section for each volume is 20 μm² per μm³ and ε is −0.44 + 8.3i for the polarisation that absorbs most. By 5 eV that cross-section has risen further, to 35. The sphere's plasmon needs ε₁ near −3.5 and a small ε₂.", "From 1.01 eV to 2.24 eV, ε₁ is negative for one polarisation and positive for another, and that is the widest of several such stretches. But to count as hyperbolic it has to be larger in size than ε₂ in both, and no such range is 0.05 eV wide. Within that stretch it comes nearest at 1.93 eV, where ε is −3.5 + 11i across c and 4.3 + 13i along c."]}, "run_times": {"this_property": ["r²SCAN single point with independent-particle optics (8 atoms, 484 k-points, 143 bands, k·p interpolation between the k-points): 79 s on 4 vCPUs (AMD EPYC)."]}}